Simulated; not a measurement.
{"material": "amorphous Ni₅₆Si₂₃Mo₂₁", "nominal_atomic_percent": {"Mo": 21.0, "Ni": 56.0, "Si": 23.0}, "how_its_cells_were_made": "The learned potential PET-MAD-S 1.6 cooled 6 melts of about 100 atoms (starting temperature 2100 to 2300 K) at 23 to 26 K/ps, with its pressure corrected to DFT's, to 45% of their starting temperature, and then to 300 K in a few ps. VASP, in r²SCAN at one k-point, without spin, then relaxed each glass's atoms and volume at 0 K. So fast a quench leaves more disorder than a real glass has, and the composition may really crystallise or unmix.", "cell": "Number 6 of 6. One cell's values scatter about the glass's.", "atoms_in_the_cell": {"Mo": 21, "Ni": 56, "Si": 23}, "structure": {"method": "A learned potential's quench, relaxed in r²SCAN by VASP.", "cubic_cell_side_angstrom": 10.605, "positions_angstrom": {"Mo": [[7.25, 3.83, 5.5], [8.29, 3.93, 0.57], [7.01, 8.0, 5.75], [4.66, 3.69, 5.55], [4.21, 0.91, 6.41], [0.39, 9.59, 7.9], [0.57, 7.37, 1.58], [0.01, 10.33, 1.3], [0.04, 0.5, 5.53], [6.55, 5.93, 4.22], [3.29, 3.05, 3.37], [0.4, 9.27, 3.66], [5.22, 4.2, 8.0], [1.92, 2.87, 1.16], [8.76, 4.79, 3.15], [3.85, 1.85, 9.56], [3.05, 10.27, 4.41], [6.24, 1.93, 7.58], [4.23, 8.83, 6.64], [1.78, 0.65, 10.31], [0.29, 4.79, 0.74]], "Ni": [[9.86, 8.46, 5.91], [7.55, 1.1, 5.26], [4.64, 9.47, 2.53], [5.71, 1.49, 1.64], [4.0, 5.48, 3.83], [2.08, 4.52, 5.25], [2.25, 9.71, 1.89], [2.1, 2.01, 5.32], [1.05, 5.19, 8.64], [8.16, 1.84, 9.27], [0.45, 3.25, 6.79], [8.7, 9.01, 1.87], [8.33, 9.53, 4.42], [2.31, 7.62, 7.96], [5.13, 6.24, 6.38], [9.27, 5.91, 9.65], [1.3, 1.1, 3.12], [7.73, 3.95, 8.23], [9.38, 0.64, 3.26], [3.06, 5.43, 1.39], [0.34, 6.78, 4.2], [0.76, 6.42, 6.49], [4.37, 3.36, 1.07], [4.24, 10.22, 0.25], [9.54, 5.22, 7.37], [8.71, 10.47, 7.12], [6.64, 8.18, 2.96], [8.82, 6.56, 1.27], [9.69, 8.49, 10.2], [6.54, 9.64, 0.89], [9.46, 2.61, 4.74], [2.92, 6.89, 5.51], [1.48, 8.73, 10.11], [6.62, 5.64, 1.66], [6.14, 7.91, 8.29], [5.75, 9.99, 4.7], [8.78, 6.25, 5.45], [5.38, 1.68, 4.12], [8.21, 0.98, 1.02], [2.99, 3.18, 7.43], [8.58, 7.81, 7.94], [3.23, 7.88, 0.9], [2.62, 7.65, 3.25], [6.9, 5.77, 9.66], [7.63, 2.41, 3.07], [10.35, 1.45, 8.22], [0.73, 3.44, 3.5], [10.22, 2.13, 0.05], [7.52, 9.83, 9.17], [1.4, 2.88, 9.2], [3.11, 4.39, 9.71], [5.14, 10.33, 8.62], [2.8, 10.07, 8.34], [6.21, 3.15, 10.07], [5.5, 7.5, 0.21], [4.31, 6.4, 8.81]], "Si": [[5.85, 3.75, 2.94], [3.98, 8.5, 9.4], [4.76, 6.91, 2.23], [8.78, 2.25, 6.89], [1.61, 8.7, 5.86], [2.09, 6.46, 10.18], [8.84, 7.43, 3.5], [7.26, 5.97, 7.3], [10.36, 4.68, 5.22], [2.93, 5.43, 7.23], [9.81, 2.54, 2.17], [5.04, 5.17, 0.02], [4.72, 7.92, 4.41], [7.61, 7.85, 10.32], [6.5, 10.11, 6.89], [9.51, 0.08, 9.71], [1.69, 5.41, 3.11], [1.8, 1.24, 7.46], [6.27, 0.89, 10.17], [9.88, 3.69, 9.04], [3.51, 0.95, 1.97], [7.03, 0.09, 2.93], [0.07, 7.22, 8.53]]}}, "density": {"method": "The volume that VASP's r²SCAN gave after the learned potential's quench.", "known_error": "Against 31 measured amorphous metals it was 3% high on average, and its root-mean-square error in a change was 9%.", "g_per_cm3": 8.28}, "resistivity": {"method": "Calculated by the Kubo–Greenwood formula, in r²SCAN without spin, by our plane-wave PAW DFT code, at 500 eV on a shifted 3×3×3 mesh. The formula's delta function is broadened to a half-width of 0.1 eV at 1/e of its height. The conductivity is averaged over the axes. The structure is VASP's relaxed one, with no thermal motion, so the temperature enters only by the Fermi function. Spin–orbit coupling, localisation beyond the cell, and a real sample's impurities, voids and surfaces are left out.", "known_error": "It narrowly missed our bar on 93 measured amorphous metals with under 40% of Mn, Fe and Co. It was about 10% low on average, and the root-mean-square error of the logarithm was 26% (32% among films), against 53% for one constant. By a split made afterwards, the 71 that are based on transition metals give 21% against 28%, with 83% of clearly different pairs in the right order, where our bar is 85%. All ten that measure over 300 µΩ cm came out at 0.4 to 0.7 of that. Only one of the 93 held nitrogen, and none was a boride or phosphide of an early transition metal.", "at_300_k_microohm_cm": 151.0, "at_other_broadenings_microohm_cm": {"0.05 eV": 158.0, "0.2 eV": 143.0, "0.4 eV": 141.0}, "notes_on_the_results": {"cautions": ["Among the checked alloys that were calculated at 100 to 200 µΩ cm, one constant did as well as this method (22%), so a small difference from another such alloy may not be real."]}}, "density_of_states": {"method": "Our sums over the same levels, in r²SCAN without spin, by our plane-wave PAW DFT code, each broadened by exp(−x²/s²) with s = 0.15 eV, and counting both spins.", "known_error": "It wasn't checked against measurements. A measured Sommerfeld coefficient is larger than the bare one, by the electrons' coupling to vibrations and spins.", "at_the_fermi_level_per_ev_and_atom": 0.67}, "run_times": ["r²SCAN ground state and Kubo–Greenwood sums in our DFT code (100 atoms): 183 s on 16 vCPUs (AMD EPYC)."]}